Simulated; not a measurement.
{"formula": "HgNp2Br6", "space_group": "P-31m", "property": "effective masses", "method": {"name": "r²SCAN+rVV10 without spin–orbit coupling or phonons, as the bare bands' conductivity masses, averaged over each edge's carriers at 300 K", "program": "The DFT code and BoltzTraP2 26.3.1"}, "notes": ["A carrier's mass is the harmonic mean over directions.", "The distance to the next band is the least at one k-point, among the states within 0.1 eV of the edge.", "The moments are held in their order, which a real crystal may have lost at 300 K. Another order, even of nearly the same energy, can halve or double a heavy mass.", "Values are capped at 50 mₑ. A heavier mass is only rough, and the interpolation's noise can make it far too light.", "In reality an actinide's 5f bands are much changed by spin–orbit coupling and by correlation, which are left out, so the figures for any edge that is made of them are only a rough guide.", "The remaining notes are on the crystal's structure and ground state.", "A partly filled 5f shell has several states in r²SCAN, and a calculation can end in one that is up to 0.1 eV per atom above the lowest, with another gap and another ranking of the magnetic orders.", "The ground state's moments on neptunium are the spins alone, without the orbital moments that spin–orbit coupling brings. The real moments on neptunium, and their order, may be quite different, or they may vanish.", "r²SCAN puts the filled 5f levels of neptunium too high and the empty ones too low, so the real gap may be much wider than r²SCAN's, as it was by 1.5 to 2 eV in our tests of three dioxides.", "With spin–orbit coupling a gap in r²SCAN+rVV10 is usually too narrow, so it needn't be nearer the real one than the gap without.", "r²SCAN+rVV10 can choose the wrong magnetic order, or give one to a crystal that really has none."], "caution": "Some of these results are doubtful; see the notes after them.", "values": {"electron_mass_mₑ": "over 50", "electron_masses_by_direction_mₑ": {"in the ab plane": "over 50", "along c": "over 50"}, "electron_density_of_states_mass_mₑ": 40, "effective_density_of_conduction_states_at_300_K_per_cm3": 6.5e+21, "conduction_bottom_at": "Γ", "distance_to_the_next_conduction_band_of_its_spin_eV": 0.0, "hole_mass_mₑ": 13, "hole_masses_by_direction_mₑ": {"in the ab plane": 15, "along c": 9.8}, "hole_density_of_states_mass_mₑ": 11, "effective_density_of_valence_states_at_300_K_per_cm3": 9.4e+20, "valence_top_at": "A", "distance_to_the_next_valence_band_of_its_spin_eV": 0.0}, "structure": {"cell": {"a": 7.674, "c": 7.034}, "sites": [["Hg", "1a", 0, 0, 0], ["Np", "2d", "1/3", "2/3", 0.5], ["Br", "6k", 0.3943, 0, 0.2602]], "relaxed_in": "r²SCAN+rVV10", "starting_structure": "a calculated one from the Alexandria database"}, "ground_state": {"method": "r²SCAN+rVV10", "program": "dft", "energy_above_hull_meV_per_atom": 172, "magnetic_order": "antiferromagnetic"}, "notes_on_the_results": {"notes": ["Electrons, whose edge lies at Γ: 200 mₑ in the ab plane and 120 along c, with a harmonic mean of 160. Their density-of-states mass, with all bands and valleys, is 40.5 mₑ. Two bands of one spin meet at the edge, to within 5 meV.", "HSE06 puts the conduction bottom at K, so the electrons' masses may differ from these.", "The remaining notes are on the crystal's structure and ground state.", "The crystal's relaxation moved far from the starting structure.", "The crystal's strongest bonds, judged by their lengths, formed layers before its relaxation, and now form a three-dimensional network."], "on_the_method": {"known_error": "We have no test on magnets or on bands as narrow as its electrons' and holes', whose masses depend strongly on the functional, and whose real carriers often hop as small polarons."}}, "run_times": {"this_property": ["r²SCAN+rVV10 single point with band energies, 6 runs (9 atoms, 150 k-points, spin-polarised): from 37 s (bands at 8 k-points) to 2.8 min (bands at 320 k-points) on 16 vCPUs, summing to 7.8 min.", "BoltzTraP2, band interpolation and Boltzmann transport (9 atoms, 16 bands, 139 irreducible k-points): 5 s on 4 vCPUs (AMD EPYC).", "Together these used 2.1 vCPU-hours."]}}